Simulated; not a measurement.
{"formula": "Pt3CuB", "space_group": "C2/m", "property": "optical response and colour of a metal", "method": {"name": "r²SCAN", "program": "dft", "known_error": "In our tests on 21 metals, its reflectance near 633 nm missed the measured one by 4 percentage points in the median, but by 19 to 28 in copper, TiN and AuAl₂, and in an earlier test by 38 in VN."}, "notes": ["The spectrum is that of independent particles, without local fields or spin–orbit coupling. The free electrons' damping isn't calculated, but taken as 0.1 eV. The transitions between bands are smeared by 0.1 eV, and their lifetimes, which would smooth peaks and dips, are left out.", "A reflectance is a flat surface's at normal incidence, and the colour is that of its mirror reflection in daylight. They and ε are means over polarisations. The film is free-standing and has that mean ε, and the sunlight is AM1.5G. The sphere is far smaller than the wavelength, and a value for a range is a mean over photon energy.", "r²SCAN puts the filled d bands of Cu too high, so any transitions from them begin too low, in a true metal by some tenths of an eV.", "The lowest plasmon is taken as the first energy at which ε₁ rises through zero with an ε₂ under 2, or under 5 if that zero is sharp. The strongest peak of energy loss can lie far higher. Over 8 eV ε₁ often grazes zero, so the plasmon can be many eV wide, and another zero could have counted. Its energy hasn't been tested against measurement."], "values": {"unscreened_plasma_energy_of_free_electrons_eV": 5.48, "least_unscreened_plasma_energy_over_polarisations_eV": 5.05, "polarisation_of_plasmon_and_onset": "in the direction in which the crystal conducts best", "lowest_plasmon_eV": 20.87, "interband_onset_eV": null, "reflectance_percent": {"450 nm": 48, "550 nm": 59, "633 nm": 63, "650 nm": 64}, "permittivity_at_633_nm": {"ε1": -8.6, "ε2": 16}, "interband_ε2": {"0.5 eV": 79, "0.75 eV": 57, "1 eV": 36, "1.25 eV": 29, "1.5 eV": 26, "2 eV": 16, "3 eV": 9.8, "5 eV": 6.3}, "plasmonic_quality_−ε1/ε2_at_633_nm": 0.53, "colour_CIELAB": {"L*": 81, "a*": -1, "b*": 10, "C*": 10}, "sunlight_absorbed_by_an_opaque_piece_percent": 34, "daylight_through_a_10_nm_film_percent": 30, "width_of_hyperbolic_range_eV": 0.0, "absorption_of_a_small_sphere_in_water_um2_per_um3": {"400 to 700 nm": 21, "700 to 1350 nm": 4.3}, "mean_interband_ε2_from_800_to_2500_nm": 42}, "structure": {"cell": {"a": 9.496, "b": 5.526, "c": 5.516, "beta": 106.94}, "sites": [["Pt", "4i", 0.0435, 0, 0.2691], ["Pt", "8j", 0.2065, 0.2486, 0.7269], ["Cu", "4i", 0.4508, 0, 0.6943], ["B", "4i", 0.169, 0, 0.0009]], "relaxed_in": "r²SCAN", "starting_structure": "a calculated one from the Open Quantum Materials Database"}, "ground_state": {"method": "r²SCAN", "program": "dft", "energy_above_hull_meV_per_atom": 2, "magnetic_order": "none"}, "notes_on_the_results": {"notes": ["The free electrons' plasma energy is 5.48 eV (6.0 at 7° from a, 5.4 along b and 5.1 nearly perpendicular to the ab plane). The plasmon is given for light polarised in the direction in which the crystal conducts best. That polarisation's ε₁ first rises through zero at 2.95 eV, but with an ε₂ of 9.5 that is too damped to count as a plasmon. The lowest zero that is sharp, or has little loss, is the plasmon at 20.87 eV.", "For light polarised in the direction in which the crystal conducts best, the ε₂ of the transitions between bands is already over 1 at 0.3 eV, the lowest energy that is looked at, so no onset is given. A clear window, in which it stays under 1 just above the plasmon, is looked for only where the plasmon lies under 5 eV.", "At 633 nm, depending on the polarisation, the reflectance runs from 60 to 66%, a contrast of 6 points.", "The absorption of a small sphere of it in water has no strong, clear peak between 0.5 and 5 eV, but rises to 67 μm² per μm³ by 5 eV. The sphere's plasmon needs ε₁ near −3.5 and a small ε₂.", "From 4.80 eV to 5.75 eV, ε₁ is negative for one polarisation and positive for another, and that is the widest of several such stretches. But to count as hyperbolic it has to be larger in size than ε₂ in both, and no such range is 0.05 eV wide. Within that stretch it comes nearest at 5.13 eV, where ε is −0.46 + 6.2i along b and 0.44 + 5.9i nearly perpendicular to the ab plane."]}, "run_times": {"this_property": ["r²SCAN single point with independent-particle optics (10 atoms, 448 k-points, 112-point k-mesh for the optics, 152 bands, k·p interpolation between the k-points): 53 s on 16 vCPUs (AMD EPYC)."]}}